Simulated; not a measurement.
{"material": "Ta₂Co on AlGaN₂(0001)", "family": "contacts to nitride semiconductors", "design": {"semiconductor": "AlGaN2", "face": "(0001)", "contact": "Ta2Co"}, "name": "Ta₂Co on AlGaN₂(0001)", "semiconductor": "AlGaN2", "semiconductor_face": "(0001)", "contact": "Ta2Co", "contact_structure": "relaxed from COD 1524529", "contact_space_group": "I4/mcm", "spin": "none, so any magnetic order is left out", "terminating_element": null, "segregated_element": null, "method": "Periodic cells of alternating semiconductor and contact, each with two interfaces and its own orientation of the contact, which takes the strain. The learned potential PET-MAD chose each cell's endings and arrangement. Our DFT code then relaxed all but the semiconductor's middle in r²SCAN (PAW, 480 eV). A barrier joins r²SCAN's Fermi level to the bulk's HSE06 band edges through the electrostatic potential in that middle, with spin–orbit coupling in the valence edge. It is the named face's, and the interface energy is the mean of that face's and the opposite one's. The interface energy is against the bulk semiconductor and the strained contact, whose strain energy is the learned potential's, at the chemical potentials given, which are in the middle of any range that is left free, and against the pure element for any added atoms. That with no reservoir has each cell at the potentials that favour it least, of those that the two crystals allow with the difference between the two mixed elements held as given. A relaxation has settled once its forces are under 0.12 eV/Å and the next step promises under 0.03 eV, or once they are under 0.35 eV/Å and two steps have gained under 0.03 eV.", "check_against_measurements": {"summary": "This method failed its comparison with measurements on such contacts. Against published electron barriers of 13 contacts on GaN and AlN, it was 1.16 eV off (root mean square), though studies of n-type and p-type layers differ by more than that among themselves. Within one study, the difference between two contacts was 1.00 eV off, which is worse than the 0.42 eV of predicting none. AlGaN₂, BN, most compounds and interface energies are unchecked. That comparison came before the search was made to favour stoichiometric faces, and a rerun of most of its cases was still worse than predicting none. The calculated gaps of GaN and AlN are 3.15 and 5.61 eV, against a measured 3.43 (Liu et al., MRS Proceedings) and 6.02 (Physical Review B 82, 075208, 2010). So these values are this method's, and aren't known to be a real contact's.", "properties": {}}, "notes": ["with one cell, the barrier is that of the arrangement found, and another search could give a different one", "across this face the ordered alloy is a stack of pure planes, and each face is tried with only three of its four endings, so which parent compound's layer the contact meets, and a surplus of up to a plane, needn't be a preference", "on this polar face the barrier is rough, as the potential's slope in the semiconductor's middle is followed in a straight line to the face", "every interface is clean and at 0 K; the search lets the outer 3 to 4 Å of each crystal mix, which for a reactive metal can take up most or all of the contact, as that may be only 11 Å thick", "the search is short and can miss the lowest arrangement, and the barriers have no image lowering or band bending", "the k-mesh is shifted to leave out the zone's centre, so states at a band's very edge aren't sampled; a negative barrier means that the Fermi level lies in the band, and its size is rough", "VASP supplied the band edges' small steps from the k-mesh to the true extrema, and the spin–orbit shift", "the two mixed elements' chemical potentials differ as the energies of formation of AlN and GaN do, or as nearly as the contact allows", "in choosing the cells, any more or less N than a stoichiometric face has was priced at whichever end of the semiconductor's range of chemical potentials favours it least", "AlGaN₂ is an ordered crystal, which stands for the alloy with equal parts", "the search could add or remove outer atoms, so the element that meets the contact needn't be the one that usually ends this face"], "caution": "Some of these results are doubtful; see the notes after them.", "electron_barrier_eV": 0.75, "hole_barrier_eV": 3.44, "hse06_band_gap_eV": 4.18, "interface_energy_J_per_m2": 0.84, "interface_energy_with_no_reservoir_J_per_m2": 1.62, "values_are": "means over the cells", "cells_without_a_result": 0, "barrier_standard_error_eV": 0.27, "barrier_standard_error_is": "from the 0.27 eV by which such a contact's cells usually scatter", "chemical_potentials_against_the_elements_eV": {"Al": -2.6, "Ga": -0.65, "N": -0.65, "Ta": -0.14, "Co": -0.28}, "cells": [{"contact_face": "(110)", "contact_strains_percent": [-3.2, -3.2], "area_angstrom2": 60.0, "formula": "Al28Co18Ga28N64Ta41", "electron_barrier_eV": 0.75, "hole_barrier_eV": 3.44, "interface_energy_J_per_m2": 0.84, "rough_electron_barrier_at_the_opposite_face_eV": 1.22, "k_mesh": [4, 4, 1], "largest_force_eV_per_angstrom": 0.116, "relaxation_settled": true, "thickest_mixed_layer_angstrom": 0.7, "contact_atoms": 59, "contact_atoms_over_3.6_angstrom_from_the_semiconductors": 32, "structure_from_the_learned_potential": {"lattice_angstrom": [[-1.573, 8.172, 0.0], [-6.291, -5.448, 0.0], [0.576, 4.38, 36.598]], "species": ["Ta", "Ta", "Ta", "Co", "Co", "Co", "Co", "Co", "Co", "Ta", "Ta", "Ta", "N", "Ta", "Ta", "Ta", "Ta", "Ta", "N", "N", "N", "N", "N", "N", "N", "Ga", "Ga", "Ga", "Ga", "Ga", "Ga", "Ga", "N", "N", "N", "N", "N", "N", "N", "Al", "Al", "Al", "Al", "Al", "Al", "Al", "N", "N", "N", "N", "N", "N", "N", "Ga", "Ga", "Ga", "Ga", "Ga", "Ga", "Ga", "N", "N", "N", "N", "N", "N", "N", "Al", "Al", "Al", "Al", "Al", "Al", "Al", "N", "N", "N", "N", "N", "N", "N", "Ga", "Ga", "Ga", "Ga", "Ga", "Ga", "Ga", "N", "N", "N", "N", "N", "N", "N", "Al", "Al", "Al", "Al", "Al", "Al", "Al", "N", "N", "N", "N", "N", "N", "N", "Ga", "Ga", "Ga", "Ga", "Ga", "Ga", "Ga", "Al", "N", "N", "N", "N", "N", "Al", "Al", "N", "N", "Al", "Al", "Al", "Al", "N", "N", "N", "N", "N", "Ta", "N", "Ta", "N", "Ta", "Ta", "Ta", "Ta", "Ta", "Ta", "Co", "Ta", "Co", "Co", "Co", "Co", "Co", "Ta", "Ta", "Ta", "Ta", "Ta", "Ta", "Ta", "Ta", "Ta", "Ta", "Ta", "Ta", "Co", "Co", "Co", "Co", "Co", "Co", "Ta", "Ta", "Ta", "Ta", "Ta", "Ta", "Ta", "Ta", "Ta"], "cartesian_positions_angstrom": [[-2.802, 0.559, -15.551], [-5.714, 4.241, -15.384], [-1.322, 5.163, -15.285], [-4.222, 2.354, -14.673], [-5.942, -2.116, -14.602], [-6.655, 2.037, -14.476], [-3.53, -1.66, -14.394], [-2.105, 2.889, -14.404], [-2.805, 6.986, -14.374], [-0.479, 1.119, -13.982], [-5.231, 0.085, -13.836], [-3.455, 4.981, -13.146], [-6.736, 3.251, -12.851], [-2.836, 0.197, -12.654], [-4.681, -2.874, -12.528], [-4.884, 2.66, -12.424], [-1.051, 3.633, -12.39], [-1.282, 6.792, -12.208], [-3.094, 5.459, -10.711], [-3.123, 0.024, -10.6], [-6.436, 0.025, -10.614], [-1.527, 2.779, -10.534], [-4.711, -2.705, -10.504], [-1.569, 8.055, -10.436], [-4.693, 2.704, -10.403], [-4.783, -0.828, -9.976], [-4.651, 4.587, -9.895], [-6.291, -3.707, -9.894], [-3.07, 1.829, -9.856], [-1.606, -0.945, -9.843], [-1.626, 4.579, -9.748], [-6.271, 1.794, -9.723], [-4.738, -0.886, -7.987], [-4.699, 4.554, -7.94], [-6.29, -3.647, -7.935], [-3.122, 1.812, -7.916], [-1.595, -0.926, -7.902], [-1.586, 4.544, -7.849], [-6.278, 1.805, -7.829], [-4.72, -2.713, -7.368], [-3.164, -0.005, -7.328], [-4.695, 2.736, -7.313], [-0.013, -0.003, -7.308], [-1.558, 2.708, -7.301], [-6.282, -0.011, -7.28], [-3.162, 5.453, -7.271], [-4.718, -2.72, -5.471], [-6.289, -0.008, -5.416], [-3.155, -0.0, -5.447], [-4.712, 2.732, -5.437], [-0.006, 0.001, -5.432], [-1.57, 2.72, -5.429], [-3.15, 5.451, -5.411], [-6.284, -3.629, -4.755], [-1.575, 4.536, -4.744], [-4.716, -0.915, -4.75], [-6.289, 1.819, -4.755], [-1.579, -0.9, -4.748], [-3.146, 1.815, -4.752], [-4.727, 4.544, -4.751], [-6.291, -3.632, -2.798], [-1.573, 4.54, -2.798], [-4.718, -0.908, -2.798], [-6.291, 1.816, -2.798], [-1.573, -0.908, -2.798], [-3.145, 1.816, -2.798], [-4.718, 4.54, -2.798], [-4.718, -2.724, -2.226], [-6.291, 0.0, -2.226], [-3.145, 0.0, -2.226], [-4.718, 2.724, -2.226], [0.0, 0.0, -2.226], [-1.573, 2.724, -2.226], [-3.145, 5.448, -2.226], [-4.718, -2.724, -0.334], [-6.291, 0.0, -0.334], [-3.145, 0.0, -0.334], [-4.718, 2.724, -0.334], [0.0, 0.0, -0.334], [-1.573, 2.724, -0.334], [-3.145, 5.448, -0.334], [-6.291, -3.632, 0.334], [-1.573, 4.54, 0.334], [-4.718, -0.908, 0.334], [-6.291, 1.816, 0.334], [-1.573, -0.908, 0.334], [-3.145, 1.816, 0.334], [-4.718, 4.54, 0.334], [-6.291, -3.632, 2.3], [-1.573, 4.54, 2.3], [-4.718, -0.908, 2.3], [-6.291, 1.816, 2.3], [-1.573, -0.908, 2.3], [-3.145, 1.816, 2.3], [-4.718, 4.54, 2.3], [-4.718, -2.724, 2.872], [-6.291, 0.0, 2.872], [-3.145, 0.0, 2.872], [-4.718, 2.724, 2.872], [0.0, 0.0, 2.872], [-1.573, 2.724, 2.872], [-3.145, 5.448, 2.872], [-4.711, -2.703, 4.774], [-6.293, -0.006, 4.758], [-3.146, 0.018, 4.793], [-4.725, 2.715, 4.785], [-0.028, -0.014, 4.788], [-1.56, 2.72, 4.796], [-3.134, 5.45, 4.775], [-6.258, -3.646, 5.409], [-1.56, 4.544, 5.414], [-4.725, -0.88, 5.426], [-6.314, 1.797, 5.397], [-1.606, -0.922, 5.444], [-3.139, 1.834, 5.426], [-4.711, 4.545, 5.38], [-3.126, 5.302, 7.991], [-4.696, 4.527, 7.33], [-4.727, -0.832, 7.404], [-6.346, 1.777, 7.361], [-1.535, 4.528, 7.397], [-6.184, -3.675, 7.387], [-3.199, 0.087, 8.031], [-4.614, -2.669, 7.92], [-3.125, 1.885, 7.495], [-1.665, -0.962, 7.497], [-4.828, 2.744, 7.867], [-1.416, 2.72, 7.91], [-6.306, 0.006, 8.017], [-7.904, 2.673, 7.957], [-4.18, -2.277, 9.727], [-1.893, 7.766, 9.792], [-5.107, 2.813, 9.728], [-1.082, 2.676, 9.779], [-6.316, -0.027, 9.975], [-2.248, -1.358, 10.34], [-3.122, 4.85, 10.021], [-3.106, 2.68, 10.293], [-3.031, 0.554, 10.148], [-5.855, -1.801, 10.753], [-6.508, 1.779, 10.764], [-5.037, 4.46, 11.073], [-1.036, 1.02, 11.096], [-2.134, 4.988, 12.023], [-3.794, 0.427, 12.269], [-2.98, 2.766, 12.768], [-5.367, -4.096, 12.928], [-2.172, -1.425, 12.807], [-5.312, 2.241, 12.998], [-4.545, -1.79, 12.992], [-7.732, 1.754, 13.023], [-6.958, -2.236, 13.048], [-6.153, -0.007, 13.912], [-4.424, 4.558, 13.984], [-1.54, 0.873, 14.016], [-4.024, 1.784, 15.281], [-2.467, 6.32, 15.314], [-5.604, -2.742, 15.436], [-6.658, 2.725, 15.434], [-3.507, -0.895, 15.283], [-1.954, 3.639, 15.311], [-6.106, -0.009, 16.741], [-4.566, 4.526, 16.769], [-1.43, 0.898, 16.784], [-5.339, 2.253, 17.586], [-2.212, -1.375, 17.561], [-6.918, -2.27, 17.581], [-7.7, 1.798, 17.57], [-4.552, -1.813, 17.592], [-2.996, 2.709, 17.562], [-5.347, -4.082, 18.438], [-3.782, 0.444, 18.413], [-2.191, 4.973, 18.325], [-6.407, 1.326, 19.808], [-3.273, -2.33, 19.823], [-1.668, 2.243, 19.802], [-1.144, -0.422, 19.723], [-5.87, -1.348, 19.858], [-4.304, 3.17, 19.819]]}, "structure_relaxed_in_r2scan": {"lattice_angstrom": [[-1.573, 8.172, 0.0], [-6.291, -5.448, 0.0], [0.598, 4.39, 36.614]], "species": ["Ta", "Ta", "Ta", "Co", "Co", "Co", "Co", "Co", "Co", "Ta", "Ta", "Ta", "N", "Ta", "Ta", "Ta", "Ta", "Ta", "N", "N", "N", "N", "N", "N", "N", "Ga", "Ga", "Ga", "Ga", "Ga", "Ga", "Ga", "N", "N", "N", "N", "N", "N", "N", "Al", "Al", "Al", "Al", "Al", "Al", "Al", "N", "N", "N", "N", "N", "N", "N", "Ga", "Ga", "Ga", "Ga", "Ga", "Ga", "Ga", "N", "N", "N", "N", "N", "N", "N", "Al", "Al", "Al", "Al", "Al", "Al", "Al", "N", "N", "N", "N", "N", "N", "N", "Ga", "Ga", "Ga", "Ga", "Ga", "Ga", "Ga", "N", "N", "N", "N", "N", "N", "N", "Al", "Al", "Al", "Al", "Al", "Al", "Al", "N", "N", "N", "N", "N", "N", "N", "Ga", "Ga", "Ga", "Ga", "Ga", "Ga", "Ga", "Al", "N", "N", "N", "N", "N", "Al", "Al", "N", "N", "Al", "Al", "Al", "Al", "N", "N", "N", "N", "N", "Ta", "N", "Ta", "N", "Ta", "Ta", "Ta", "Ta", "Ta", "Ta", "Co", "Ta", "Co", "Co", "Co", "Co", "Co", "Ta", "Ta", "Ta", "Ta", "Ta", "Ta", "Ta", "Ta", "Ta", "Ta", "Ta", "Ta", "Co", "Co", "Co", "Co", "Co", "Co", "Ta", "Ta", "Ta", "Ta", "Ta", "Ta", "Ta", "Ta", "Ta"], "cartesian_positions_angstrom": [[-2.862, 0.544, -15.556], [-5.756, 4.248, -15.416], [-1.362, 5.154, -15.276], [-4.237, 2.376, -14.695], [-5.977, -2.161, -14.682], [-6.693, 2.038, -14.541], [-3.587, -1.698, -14.408], [-2.124, 2.91, -14.367], [-2.848, 6.958, -14.361], [-0.531, 1.126, -13.998], [-5.27, 0.041, -13.899], [-3.492, 4.958, -13.18], [-6.789, 3.189, -12.88], [-2.879, 0.26, -12.694], [-4.726, -2.936, -12.528], [-4.904, 2.612, -12.436], [-1.028, 3.66, -12.38], [-1.249, 6.784, -12.23], [-3.089, 5.465, -10.677], [-3.122, 0.029, -10.599], [-6.432, 0.027, -10.541], [-1.515, 2.796, -10.487], [-4.713, -2.706, -10.502], [-1.556, 8.062, -10.42], [-4.679, 2.708, -10.398], [-4.775, -0.824, -9.988], [-4.645, 4.586, -9.922], [-6.294, -3.702, -9.896], [-3.06, 1.832, -9.867], [-1.606, -0.938, -9.861], [-1.627, 4.583, -9.732], [-6.261, 1.798, -9.73], [-4.732, -0.89, -7.963], [-4.7, 4.554, -7.927], [-6.285, -3.644, -7.913], [-3.121, 1.812, -7.898], [-1.592, -0.921, -7.888], [-1.59, 4.547, -7.814], [-6.272, 1.811, -7.811], [-4.714, -2.714, -7.372], [-3.161, -0.004, -7.333], [-4.691, 2.739, -7.32], [-0.008, -0.004, -7.318], [-1.557, 2.71, -7.306], [-6.278, -0.009, -7.29], [-3.164, 5.457, -7.277], [-4.715, -2.721, -5.456], [-6.285, -0.007, -5.405], [-3.152, -0.0, -5.434], [-4.708, 2.733, -5.424], [-0.003, -0.001, -5.422], [-1.567, 2.719, -5.416], [-3.15, 5.452, -5.398], [-6.281, -3.631, -4.765], [-1.573, 4.537, -4.756], [-4.714, -0.915, -4.759], [-6.286, 1.819, -4.767], [-1.577, -0.9, -4.757], [-3.144, 1.814, -4.76], [-4.725, 4.544, -4.759], [-6.291, -3.632, -2.798], [-1.573, 4.54, -2.798], [-4.718, -0.908, -2.798], [-6.291, 1.816, -2.798], [-1.573, -0.908, -2.798], [-3.145, 1.816, -2.798], [-4.718, 4.54, -2.798], [-4.718, -2.724, -2.226], [-6.291, 0.0, -2.226], [-3.145, 0.0, -2.226], [-4.718, 2.724, -2.226], [0.0, 0.0, -2.226], [-1.573, 2.724, -2.226], [-3.145, 5.448, -2.226], [-4.718, -2.724, -0.334], [-6.291, 0.0, -0.334], [-3.145, 0.0, -0.334], [-4.718, 2.724, -0.334], [0.0, 0.0, -0.334], [-1.573, 2.724, -0.334], [-3.145, 5.448, -0.334], [-6.291, -3.632, 0.334], [-1.573, 4.54, 0.334], [-4.718, -0.908, 0.334], [-6.291, 1.816, 0.334], [-1.573, -0.908, 0.334], [-3.145, 1.816, 0.334], [-4.718, 4.54, 0.334], [-6.291, -3.632, 2.3], [-1.573, 4.54, 2.3], [-4.718, -0.908, 2.3], [-6.291, 1.816, 2.3], [-1.573, -0.908, 2.3], [-3.145, 1.816, 2.3], [-4.718, 4.54, 2.3], [-4.718, -2.724, 2.872], [-6.291, 0.0, 2.872], [-3.145, 0.0, 2.872], [-4.718, 2.724, 2.872], [0.0, 0.0, 2.872], [-1.573, 2.724, 2.872], [-3.145, 5.448, 2.872], [-4.704, -2.709, 4.763], [-6.286, -0.004, 4.752], [-3.137, 0.02, 4.776], [-4.714, 2.718, 4.772], [-0.019, -0.01, 4.772], [-1.554, 2.719, 4.786], [-3.131, 5.452, 4.763], [-6.253, -3.646, 5.426], [-1.56, 4.545, 5.421], [-4.709, -0.885, 5.424], [-6.305, 1.806, 5.402], [-1.597, -0.92, 5.458], [-3.133, 1.832, 5.447], [-4.704, 4.546, 5.401], [-3.111, 5.31, 8.019], [-4.687, 4.534, 7.339], [-4.7, -0.845, 7.371], [-6.33, 1.792, 7.347], [-1.526, 4.528, 7.384], [-6.178, -3.671, 7.394], [-3.184, 0.087, 8.056], [-4.604, -2.66, 7.954], [-3.12, 1.889, 7.472], [-1.643, -0.952, 7.456], [-4.818, 2.754, 7.901], [-1.413, 2.725, 7.93], [-6.275, 0.006, 7.969], [-7.898, 2.668, 7.974], [-4.194, -2.283, 9.764], [-1.895, 7.743, 9.805], [-5.104, 2.813, 9.763], [-1.07, 2.66, 9.79], [-6.221, -0.012, 9.843], [-2.236, -1.366, 10.338], [-3.134, 4.843, 10.055], [-3.093, 2.693, 10.314], [-3.028, 0.541, 10.112], [-5.891, -1.727, 10.766], [-6.504, 1.707, 10.765], [-5.097, 4.459, 11.1], [-1.017, 1.018, 11.12], [-2.206, 4.974, 12.282], [-3.86, 0.41, 12.303], [-3.04, 2.71, 12.66], [-5.395, -4.112, 13.0], [-2.247, -1.401, 12.676], [-5.366, 2.254, 13.006], [-4.593, -1.842, 13.007], [-7.776, 1.783, 13.008], [-6.996, -2.299, 13.026], [-6.181, -0.022, 13.896], [-4.45, 4.546, 14.008], [-1.614, 0.86, 14.011], [-4.074, 1.768, 15.262], [-2.511, 6.306, 15.256], [-5.658, -2.757, 15.484], [-6.706, 2.707, 15.479], [-3.553, -0.908, 15.271], [-1.99, 3.641, 15.261], [-6.157, -0.025, 16.747], [-4.619, 4.508, 16.782], [-1.446, 0.898, 16.783], [-5.378, 2.227, 17.606], [-2.243, -1.373, 17.554], [-6.956, -2.275, 17.62], [-7.737, 1.78, 17.579], [-4.599, -1.812, 17.593], [-3.024, 2.694, 17.571], [-5.382, -4.099, 18.465], [-3.793, 0.431, 18.386], [-2.259, 4.967, 18.309], [-6.448, 1.326, 19.811], [-3.295, -2.329, 19.832], [-1.687, 2.248, 19.853], [-1.18, -0.416, 19.751], [-5.897, -1.343, 19.869], [-4.323, 3.173, 19.808]]}}], "notes_on_the_results": {"notes": ["in cell 1 one or more of the contact's atoms have at least four N neighbours, as in their nitride, which the mixed layer's thickness can miss; the barrier is that of this reacted interface", "in cell 1 the two interfaces together hold much more N than the semiconductor's formula gives, as the search could add and remove atoms; a real contact with less N to draw on could have another barrier", "the search could add or remove atoms at the chemical potentials given, as if from a reservoir, and the interface energy includes what that gained; had the two crystals been their only source, with pure elements left over or the alloy's proportions shifted, the same cells would give 1.62 J/m², or less if those elements reacted in turn"]}, "run_times": ["structure search with the learned potential PET-MAD (179 atoms): 771 s on 16 vCPUs (AMD EPYC).", "r²SCAN relaxation in our DFT code (179 atoms): 298 s on 16 vCPUs (AMD EPYC).", "r²SCAN single point in our DFT code (179 atoms): 2,526 s on 16 vCPUs (Intel Xeon)."]}